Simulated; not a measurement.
{"formula": "Cs2(AsF6)Cl", "space_group": "R-3m", "property": "band gap", "method": {"name": "HSE06, without phonons or spin–orbit coupling, but for the values that name the coupling", "program": "dft"}, "notes": ["HSE06's band edges were sought on its k-mesh, at points where the ground state's bands lie at or near their edges, and where its own levels pointed to a narrower gap. So a place that symmetry doesn't fix is usually taken from those bands, and is only rough.", "Coordinates of k are in the reciprocal axes of the conventional cell."], "values": {"band_gap_eV": 4.97, "gap_type": "indirect", "valence_top_at": "near k = (0.33, 0.29, 0.17)", "conduction_bottom_at": "Γ", "least_direct_gap_eV": 5.08, "least_direct_gap_at": "Γ", "band_gap_with_spin_orbit_eV": 4.96}, "structure": {"cell": {"a": 5.392, "c": 54.613}, "sites": [["Cs", "6c", 0, 0, 0.1173], ["Cs", "6c", 0, 0, 0.284], ["As", "3a", 0, 0, 0], ["As", "3b", 0, 0, 0.5], ["Cl", "6c", 0, 0, 0.4166], ["F", "18h", 0.1516, 0.8484, 0.0185], ["F", "18h", 0.152, 0.848, 0.4816]], "relaxed_in": "r²SCAN", "starting_structure": "a calculated one from the Alexandria database"}, "ground_state": {"method": "r²SCAN", "program": "dft", "energy_above_hull_meV_per_atom": 21, "band_gap_eV": 4.01, "magnetic_order": "none"}, "notes_on_the_results": {"notes": ["The gap with spin–orbit coupling is HSE06's, less the 0.01 eV that the coupling takes from the gap in r²SCAN on this structure."], "on_the_method": {"known_error": "In our tests on ten ionic halides to which it gave 4 to 6 eV, HSE06 was 1.1 to 2.6 eV narrower than the measured band gap."}}, "run_times": {"this_property": ["HSE06 single point with band energies (20 atoms, 16 k-points, bands at 3 k-points): 48 s on 16 vCPUs (Intel Xeon).", "r²SCAN+SOC single point with band energies (20 atoms, 25 k-points, with a search for the band edges over many further k-points): 19 s on 16 vCPUs (Intel Xeon).", "Together these used 18 vCPU-minutes.", "Of these, the runs added for a study of the band edges with spin–orbit coupling (methods run: r²SCAN+SOC) used 5.1 vCPU-minutes.", "A calculation may also rest on runs that weren't added for it."]}}